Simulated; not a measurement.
{"formula": "TiMn2GaC2", "space_group": "P6_3/mmc", "property": "magnetocrystalline anisotropy and orbital moments", "method": {"name": "r²SCAN with spin–orbit coupling, in the projected form, by second variation, summed by tetrahedra", "program": "dft", "known_error": "On 20 ferromagnetic metals in our tests, given their measured structures and orders, it had the measured easy direction for 16 and the anisotropy constant within a factor of two for 10, but another order can reverse its sign. r²SCAN has no unique form for spins that can tilt. On 60 random magnets with small cells, in the DFT code but with smearing, older PAW data and coarser k-meshes, the spin–orbit part in its multicollinear form, which we trust less, differed from the projected form's by a median of 21%, and had the other sign for 6. In the projected form, second variation came within 10% of self-consistent runs for 56 of the 58 of those that had both."}, "notes": ["The anisotropy is for 0 K, and includes the dipolar energy. We haven't tested the orbital moments against measurements.", "The remaining notes are on the crystal's structure and ground state.", "r²SCAN can give a metal moments that are too large, or that the real one lacks, and can choose the wrong order."], "structure": {"cell": {"a": 2.962, "c": 17.343}, "sites": [["Ti", "2a", 0, 0, 0], ["Mn", "4f", "1/3", "2/3", 0.1317], ["Ga", "2b", 0, 0, 0.25], ["C", "4f", "1/3", "2/3", 0.5761]], "relaxed_in": "r²SCAN", "starting_structure": "a calculated one, made by putting other elements into a structure from the Materials Project or the Crystallography Open Database and relaxing it with the learned potential PET-OMat"}, "values": {"anisotropy_constant_MJ_per_m3": 0.014, "anisotropy_energy_meV_per_magnetic_atom": 0.0028, "easy_axis": "c", "direction_is_clear_of_the_k_point_error": false, "orbital_moments_μB": {"spins along c": {"Mn": 0.011}, "spins along a": {"Mn": 0.017}}}, "ground_state": {"method": "r²SCAN", "program": "dft", "energy_above_hull_meV_per_atom": 0, "magnetic_order": "antiferromagnetic"}, "notes_on_the_results": {"notes": ["In the calculated order, spins are parallel out to 2.96 Å, and opposed in all of the Mn–Mn pairs at 4.10 Å and in none at 4.88 Å. The real crystal's pattern can be another.", "Spin–orbit coupling is added to the collinear state by second variation. In r²SCAN the spin moments within atomic spheres are Mn ±2.26, C ±0.12 μB.", "The easy axis comes out as c. Spins at right angles to it, along a, cost 0.0028 meV per magnetic atom more, so K = 0.014 MJ/m³, to within about 0.048 from the k-points and how they are summed. K is too near its error, so which direction is easier isn't settled.", "In meV per magnetic atom, the energy along a less that along c is made of +0.080 from spin–orbit coupling in second variation with smearing, +0.020 from removing the smearing and −0.097 from the dipolar fields between the atoms (without a sample's shape). Half the change in each element's spin–orbit energy is Ti +0.001, Mn +0.061, Ga +0.016, C +0.000. That splits what two elements cause together equally between them, and would add up to the first part if second order were exact.", "Orbital moments are means over a site's atoms, projected on orthogonalised (Löwdin) atomic orbitals, in second variation, and positive where parallel to the atom's spin.", "The dipolar part is summed over the spin density of the run without spin–orbit coupling. It leaves out each atom's field on itself, taking an atom to be all the points that lie nearest to it. With touching spheres as the atoms, it would be −0.095 meV per magnetic atom, in place of −0.097.", "In its projected form, r²SCAN sees the spin density only along the direction that is being tested, so a tilt of the spins away from that direction has no exchange field.", "The finest k-mesh has 4,056 points. The directions' energies are summed on it by tetrahedra, which have no smearing but converge more slowly with the k-mesh. The density, the spin and orbital moments and the elements' shares have a Gaussian smearing of 0.1 eV. The PAW data and the cutoff, of 528 eV, are the defaults of the DFT code."]}, "run_times": {"this_property": ["r²SCAN single point (12 atoms, 507 k-points, spin-polarised): 24 s on 4 vCPUs (Intel Xeon).", "NumPy and SciPy, dipolar sum over the spin density: 5 s on 4 vCPUs (Intel Xeon).", "r²SCAN single point with force-theorem magnetic anisotropy, continued from the converged state (12 atoms, 507 k-points, 4,056-point k-mesh for the non-self-consistent bands, spin-polarised): 3.8 min on 4 vCPUs (Intel Xeon).", "Together these used 17 vCPU-minutes."]}}